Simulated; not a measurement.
{"formula": "ZrTiO4", "space_group": "P2/c", "property": "point defect", "of": {"defect": "Nb on Ti's site"}, "method": {"name": "DD-RSH-CAM supercell at one k-point, with the atoms held where r²SCAN left them after a search in PBEsol, and corrected for its size", "program": "VASP 6.6.1, with our DFT code for the band gap and the permittivities, and pydefect 0.10.1 for the correction", "known_error": "Seventeen donors' levels were 0.19 eV from measured ones on average, but the six deeper than 0.1 eV were 0.4 off and the worst 1.7."}, "notes": ["Charges from +1 to −1 were calculated, in a supercell of 96 atoms whose images lie 10.4 Å apart. There, at one mean-value k-point, away from Γ, VASP relaxed ten defect structures with PBEsol, and then, with r²SCAN, the best at each charge that the defect held. A relaxation stops, often at its first step in the second functional, once it is predicted to gain under 4 meV more in the first or 8 meV in the second, and that gain is counted. One that runs out of steps may have up to 50 meV left. The size correction (after Kumagai and Oba) uses a static permittivity of 20 to 43 by axis.", "Only the nearest neighbours are listed, so longer bonds may be left out.", "The remaining notes are on the crystal's structure and ground state.", "In a wide-gap oxide of Ti, V, Nb, Ta, Mo or W, the gap in r²SCAN is typically 0 to 15% below the measured edge of absorption, by our tests."], "caution": "Some of these results are doubtful; see the notes after them.", "values": {"host_band_gap_eV": 5.63, "stable_charges": [1, 0], "further_charges_may_be_stable": true, "transition_levels": [{"charges": "+1/0", "above_valence_band_eV": 4.23, "below_conduction_band_eV": 1.4}]}, "structure": {"cell": {"a": 4.901, "b": 5.186, "c": 5.047, "beta": 97.34}, "sites": [["Zr", "2e", 0, 0.237, 0.25], ["Ti", "2f", 0.5, 0.6948, 0.25], ["O", "4g", 0.239, 0.0776, 0.5915], ["O", "4g", 0.2558, 0.4355, 0.9941]], "relaxed_in": "r²SCAN", "starting_structure": "a calculated one from the Alexandria database"}, "ground_state": {"method": "r²SCAN", "program": "our DFT code", "energy_above_hull_meV_per_atom": 5, "magnetic_order": "none"}, "notes_on_the_results": {"notes": ["VASP then ran DD-RSH-CAM on two of the defect's structures and on the perfect cell, with the atoms held. Those are the states that were stable in r²SCAN or might become so, with any other spin that lay lowest in PBEsol but that neither of the two could hold, and the hybrid hasn't tested any other charge. The valence-band top is the perfect cell's highest level, moved by r²SCAN's step from its k-point to the true top, and the gap of 5.6 eV is DD-RSH-CAM's by our DFT code. DD-RSH-CAM's share of exact exchange falls from 100% at short range to 18% at long range, which is the inverse of the crystal's electronic permittivity, and is half way between at 0.3 Å. Where a band edge is made of d levels whose shell isn't full, DD-RSH-CAM's gap can be far too wide: by 1 to 3 eV in the monoxides from MnO to NiO (Liu et al., 2020, J. Phys.: Condens. Matter 32, 015502). In our tests it is 0.7 eV too wide in TiO₂, whose shell is empty, and in LiCoO₂, whose cobalt has no moment, it is 6.5 eV where HSE06 gives 4.2.", "As the Fermi level rises through the gap, the defect's charge goes from +1 to 0. (+1/0) lies 4.23 eV above the valence-band top and 1.40 eV below the conduction-band bottom. No negative state was found to be stable in the gap.", "Counting from the valence-band top, the study from r²SCAN's energies, in HSE06's gap of 4.7 eV, has (+1/0) at 3.91 eV. That puts (+1/0) 0.84 eV below HSE06's conduction-band bottom.", "At a charge of +1, it has 6 O at 1.89 to 2.15 Å, where Ti had 6 O at 1.85 to 2.12 Å. At a charge of 0, with one unpaired electron and 88% of the atoms' spin on one Nb, it has 6 O at 1.94 to 2.22 Å, where Ti had 6 O at 1.85 to 2.12 Å.", "Where Nb has a partly filled d or f shell, its levels are less sure, since its structures and spins come from semilocal functionals, and a hybrid too can misplace such a shell. At a charge of −1 the extra electrons spread widely from each of the search's usual starting structures that settled in PBEsol, whose conduction band lies too low. So four distorted starting structures were relaxed again at a k-point where that band lies 0.11 eV higher. None gave a settled structure with those electrons localised in the gap. A DX centre isn't ruled out."]}, "run_times": {"this_property": ["Our DFT code, r²SCAN DFPT permittivity and Born charges with their ground state (12 atoms, 90 k-points, further k-points of its own for the field's response): 7 s on 16 vCPUs (AMD EPYC).", "Our DFT code, RPA@r²SCAN dielectric matrix at one q-point with its ground state (12 atoms, 4 k-points, 1,142 empty bands, 150 eV screening cutoff): 14 s on 16 vCPUs (AMD EPYC).", "Our DFT code, DD-RSH-CAM single point (12 atoms, 40 k-points): 31 s on 16 vCPUs (AMD EPYC).", "Our DFT code, DD-RSH-CAM's screened stand-in single point with band energies (12 atoms, 40 k-points, bands at 6 k-points): 56 s on 16 vCPUs (AMD EPYC).", "Our DFT code, r²SCAN single point (12 atoms, 90 k-points): 8 s on 4 vCPUs (AMD EPYC).", "Our DFT code, HSE06 single point with band energies (12 atoms, 40 k-points, bands at 6 k-points): 50 s on 16 vCPUs (AMD EPYC).", "Our DFT code, r²SCAN single point with band energies (12 atoms, 160 k-points, bands at 4 k-points): 12 s on 4 vCPUs (AMD EPYC).", "Our DFT code, r²SCAN DFPT Γ-point phonons, permittivity and Born charges with their ground state (12 atoms, 90 k-points, further k-points of its own for the field's response): 20 s on 16 vCPUs (AMD EPYC).", "pydefect, finite-size charge corrections, 10 runs: 2 to 5 s each on 4 vCPUs, summing to 30 s.", "Its runs, timed or not, include those on the perfect crystal, and the semilocal search for the defect's structures."]}}